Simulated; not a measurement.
{"property": "migration barrier, by several methods", "host": "BN", "host_structure": "hexagonal", "defect": "interstitial Mo", "charge": 2, "unpaired_electrons": 2, "definition": "The highest point of the lowest path that was found on which the guest can travel without end in at least one direction, counted from the defect's lowest form (a form is a relaxed local minimum), at a fixed charge and spin. As for diffusion in equilibrium, the path needn't pass through that form, though a guest that starts there has to get out of it first. The guest may take a host atom's site while that atom stays beside it (within 3.3 Å for the lowest form, unless the path has a lower one, and about 4.7 Å on the way, or 0.3 Å more in the larger cell). It leaves out the energy to form the defect, and any trapping at others. That path is r²SCAN's, for travel within the (0 0 1) plane. A rough first look in r²SCAN tried the charges +6, +5, +4, +3 and +2, and set aside +6, +5 and +4, for which it had no lowest form that held its carriers. This one was taken as the lowest of the rest over part of the gap. It needn't be the stable one at a given Fermi level.", "in_every_method": "The structures are r²SCAN's, in fixed supercells on the host's measured lattice (Wyckoff, Crystal Structures, volume 1, 1963), and the other methods' values are at those. A method shares the doubts of those that it builds on. There is no zero-point, thermal or spin–orbit term, and the two functionals have no added dispersion term. The number of unpaired electrons is held. A charged cell has a uniform background, and no correction, which would nearly cancel in a barrier.", "check_against_measurements": "Only the two functionals were set against measurements of anything like this defect. The search can miss a lower form or path, which no later method would mend, and a measured barrier can include trapping or be along a harder direction.", "methods": [{"method": "r²SCAN", "program": "dft", "how": "Plane-wave PAW DFT, on the host's measured lattice (Wyckoff, Crystal Structures, volume 1, 1963), with the supercell fixed and all atoms free, but for one far atom in each layer, whose two coordinates along the layer were fixed to keep the layers in register. Forms were relaxed from many starts and joined by climbing-image elastic bands, in r²SCAN at 420 eV, in 128 sites with one mean-value k-point. The search then went on from its low forms and hops in 432 sites with the Γ point. In all it took 117 relaxations and 75 bands in r²SCAN. r²SCAN's barrier is from single points on the deciding structures, at 520 eV with one mean-value k-point. Those runs were made earlier, and aren't among the times below.", "known_error": "It missed 10 loosely measured barriers of interstitials, most in nitrides, by 0.43 eV on average (at worst 1.15 too low).", "barrier_eV": 1.72}, {"method": "HSE06", "program": "dft", "how": "r²SCAN's value, plus the change from r²SCAN to HSE06 in self-consistent single points, in 128 sites at 520 eV with one mean-value k-point.", "known_error": "With its own structures it did about as well as r²SCAN on those.", "barrier_eV": 1.8}, {"method": "RPA+ on r²SCAN's orbitals", "program": "dft", "how": "r²SCAN's value, plus the change from r²SCAN to exact exchange with random-phase correlation and a local short-range correction, evaluated once on r²SCAN's orbitals. That is for the whole cell of 128 sites at 500 eV, without the cores' correlation, at the one k-point (½, ½, 0).", "known_error": "It wasn't checked on this sort of defect, and was no nearer than r²SCAN to other guests' measured barriers. Another k-point moved its change by up to 0.24 eV in a test with a small gap, and by 0.03 or less in four others.", "barrier_eV": 1.57, "each_run_with_its_scf": ["21.7 minutes on 32 vCPUs, with 28 GiB", "22.4 minutes on 32 vCPUs, with 28 GiB"]}, {"method": "RPA+ on HSE06's orbitals", "program": "dft", "how": "HSE06's value, plus the change from HSE06 to exact exchange with random-phase correlation and a local short-range correction, evaluated once on HSE06's orbitals. That is for the whole cell of 128 sites at 500 eV, without the cores' correlation, at the one k-point (½, ½, 0).", "known_error": "It wasn't checked on this sort of defect, and was no nearer than r²SCAN to other guests' measured barriers. Other k-points moved its change by up to 0.05 eV in five hops in Si and Ge.", "barrier_eV": 1.59, "each_run_with_its_scf": ["28.1 minutes on 32 vCPUs, with 34 GiB", "25.8 minutes on 32 vCPUs, with 34 GiB"]}, {"method": "CCSD(T) embedded in RPA+", "program": "dft", "how": "The value in RPA+ on HSE06's orbitals, plus the change when coupled cluster with singles, doubles and perturbative triples replaces it for a region around the defect, in the same cell and at the same k-point. It keeps about 8 to 11 virtual natural orbitals for each occupied one, with an MP2 correction for more. The rest of the crystal stays in RPA+.", "known_error": "It wasn't checked on this sort of defect, and was no nearer than r²SCAN to other guests' measured barriers. A larger region or more virtual orbitals moved it by up to 0.03 eV in five simple closed-shell hops.", "why_null": "It wasn't run, since a region of whole shells, with all the nearest neighbours of the atoms that change, would have over about 33 occupied orbitals, the limit that was set for these machines' memory.", "barrier_eV": null}], "structures": {"about": "r²SCAN's places in the smaller cell, in Å, of the atoms near the change, at the minimum and then at the saddle, where like atoms are paired by nearness. The saddle needn't lie beside the minimum, so the arrows needn't show a single hop, and an atom's periodic image may be nearer to the guest than the place that is shown.", "unit_cell_ang": [[2.504, 0.0, 0.0], [-1.252, 2.169, 0.0], [0.0, 0.0, 6.661]], "supercell_ang": [[10.016, 0.0, 0.0], [-5.008, 8.674, 0.0], [0.0, 0.0, 13.322]], "atoms": ["Mo 0.00 0.00 0.00 → -0.67 -0.57 -0.13", "B -1.29 -0.74 -1.84 → -1.23 -0.73 -2.16", "N -1.24 -0.72 1.77 → -1.29 -0.73 1.97", "N 0.01 -1.43 -1.80 → 0.05 -1.44 -2.06", "N -1.24 0.73 -1.79 → -1.21 0.72 -1.89", "N 1.24 0.72 -1.77 → 1.30 0.74 -1.95", "N 1.24 -0.72 1.79 → 1.19 -0.74 1.72", "N -0.01 1.44 1.80 → -0.05 1.43 1.75", "B 1.29 0.75 1.84 → 1.22 0.73 1.75", "B -1.29 0.75 1.91 → -1.31 0.75 1.94", "B 1.29 -0.75 -1.91 → 1.33 -0.71 -1.99", "B 0.00 -1.49 1.92 → -0.02 -1.49 2.03", "B 0.00 1.49 -1.92 → 0.06 1.48 -1.93", "N -2.52 -1.45 -1.79 → -2.44 -1.43 -1.73", "B -2.53 -1.46 1.72 → -2.58 -1.47 1.90", "B 0.00 -2.92 -1.74 → 0.05 -2.92 -1.90", "N 0.00 -2.91 1.84 → -0.03 -2.90 1.90", "B -2.53 1.46 -1.73 → -2.50 1.46 -1.77"]}, "run_times": ["r²SCAN single point, in the DFT code, 2 runs (129 atoms): 18 to 19 s each on 16 vCPUs (AMD EPYC).", "HSE06 single point, in the DFT code, 2 runs (129 atoms): 114 to 141 s each on 16 vCPUs (AMD EPYC).", "RPA+ single point on r²SCAN's orbitals, in the DFT code, 2 runs (129 atoms): 1,305 to 1,344 s each on 32 vCPUs (AMD EPYC).", "RPA+ single point on HSE06's orbitals, in the DFT code, 2 runs (129 atoms): 1,549 to 1,687 s each on 32 vCPUs (AMD EPYC)."]}